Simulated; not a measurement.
{"formula": "CuC30O4N8H22Cl4", "space_group": "P-1", "property": "a calculation that gave no result", "of": {"calculation": "magnetocrystalline anisotropy", "settings": {"functional": "r2SCAN", "self-consistent": false}}, "method": {"name": "magnetocrystalline anisotropy, for the crystal as relaxed in r²SCAN+rVV10", "program": "dft"}, "notes": ["The remaining notes are on the crystal's structure and ground state.", "Without a U, the gap in r²SCAN+rVV10 of a compound with moments on an open d shell can be several times too narrow.", "r²SCAN+rVV10 can choose the wrong magnetic order, or give one to a crystal that really has none."], "caution": "The crystal's structure or ground state is in some doubt; see the notes after the results.", "structure": {"cell": {"a": 7.495, "b": 7.932, "c": 13.002, "alpha": 75.54, "beta": 89.95, "gamma": 74.61}, "sites": [["Cu", "1a", 0, 0, 0], ["C", "2i", 0.0294, 0.9948, 0.7045], ["C", "2i", 0.0459, 0.9071, 0.3969], ["C", "2i", 0.089, 0.0314, 0.214], ["C", "2i", 0.1447, 0.379, 0.3474], ["C", "2i", 0.1631, 0.622, 0.0863], ["C", "2i", 0.1816, 0.5919, 0.9812], ["C", "2i", 0.2375, 0.8416, 0.4181], ["C", "2i", 0.2388, 0.5119, 0.28], ["C", "2i", 0.2797, 0.9587, 0.2324], ["C", "2i", 0.3052, 0.4316, 0.9662], ["C", "2i", 0.3223, 0.3972, 0.8586], ["C", "2i", 0.3547, 0.8678, 0.3353], ["C", "2i", 0.4009, 0.338, 0.16], ["C", "2i", 0.4144, 0.3115, 0.0535], ["C", "2i", 0.4407, 0.837, 0.9567], ["O", "2i", 0.0586, 0.7624, 0.1042], ["O", "2i", 0.5028, 0.2387, 0.2371], ["N", "2i", 0.0133, 0.1324, 0.1092], ["N", "2i", 0.0867, 0.71, 0.8922], ["N", "2i", 0.2623, 0.489, 0.1712], ["N", "2i", 0.3182, 0.9577, 0.9638], ["H", "2i", 0.01, 0.391, 0.3101], ["H", "2i", 0.0434, 0.117, 0.5387], ["H", "2i", 0.1234, 0.4095, 0.4247], ["H", "2i", 0.1782, 0.9399, 0.7212], ["H", "2i", 0.1569, 0.6504, 0.2713], ["H", "2i", 0.2305, 0.2399, 0.3606], ["H", "2i", 0.2165, 0.3321, 0.8441], ["H", "2i", 0.302, 0.5223, 0.7962], ["H", "2i", 0.37, 0.9778, 0.1681], ["H", "2i", 0.3764, 0.494, 0.3156], ["H", "2i", 0.4562, 0.304, 0.8538], ["Cl", "2i", 0.3271, 0.7334, 0.5466], ["Cl", "2i", 0.4078, 0.2116, 0.6409]], "relaxed_in": "r²SCAN+rVV10", "starting_structure": "a measured one from the Crystallography Open Database"}, "ground_state": {"method": "r²SCAN+rVV10", "program": "dft", "energy_above_hull_meV_per_atom": 329, "magnetic_order": "ferromagnetic", "kind_of_order_is_decided_in_this_method": false}, "notes_on_the_results": {"notes": ["The anisotropy is not settled, since second variation couldn't be solved, and self-consistent runs alone aren't made for an order of so low a symmetry. The finest k-mesh has 18 points, with a smearing of 0.05 eV.", "The remaining notes are on the crystal's structure and ground state.", "Its volume ends 7% smaller than in the measured structure from which it began. The calculation leaves out thermal and zero-point expansion.", "The magnetic order is undecided, since the lowest states are too close to rank with confidence. The spins lie 7.5 Å or more apart and hardly couple, so they would be paramagnetic at all but the lowest temperatures."]}, "run_times": {"this_calculation": ["r²SCAN single point with force-theorem magnetic anisotropy, stopped by an error (69 atoms, 18 k-points, spin-polarised): 2.5 min on 16 vCPUs (AMD EPYC).", "r²SCAN single point (69 atoms, 18 k-points, spin-polarised): 51 s on 16 vCPUs (AMD EPYC).", "pymatgen, Ewald sums of magnetic dipoles: 1 s on 4 vCPUs (Intel Xeon).", "Together these used 54 vCPU-minutes."]}}